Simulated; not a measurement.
{"formula": "LuZn2", "space_group": "Imma", "property": "Bader charges", "method": {"name": "r²SCAN, with Bader's analysis of the density", "program": "our DFT code", "known_error": "In our tests on over 100 crystals, our DFT code's and VASP's mean charges of an element differed by 0.01 e in the median, and by about 0.3 e at most, in perchlorates, where our DFT code's match a calculation with all the electrons."}, "notes": ["A Bader charge is not an oxidation state: in a salt it's usually smaller, and in an alloy it also counts how the atoms share the space.", "Our own script averages the atoms' charges, and gives any maximum of the density on a bond between two like atoms of a non-metal or metalloid to those atoms.", "Electrons between the atoms, as in an electride, count as an atom's unless the density has a maximum there."], "structure": {"cell": {"a": 4.355, "b": 6.825, "c": 7.47}, "sites": [["Lu", "4e", 0, 0.25, 0.027], ["Zn", "8h", 0, 0.0391, 0.6659]], "relaxed_in": "r²SCAN", "starting_structure": "a calculated one from the Materials Project"}, "values": {"mean_charges_e": {"Lu": 1.57, "Zn": -0.78}, "mean_basin_volumes_Å3": {"Lu": 15.8, "Zn": 19.8}}, "ground_state": {"method": "r²SCAN", "program": "our DFT code", "energy_above_hull_meV_per_atom": 0, "magnetic_order": "none"}, "run_times": {"this_property": ["Our DFT code, r²SCAN single point with Bader charges (6 atoms, 768 k-points): 30 s on 4 vCPUs (AMD EPYC)."]}}